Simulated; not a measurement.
{"series": "A metal's adatom takes a ligand from the terrace and desorbs (the element that it takes: O; the atoms of that element that it already has: 2; its other ligands, which are O atoms: 0; the atoms of that element on the cell's terrace: 4)", "what_changes": "the metal and its face", "about": "These values are gathered from the members' own records, and the series may have further members that aren't given here. A pair of members is compared in the methods that have both. The methods disagree on it if two put it in opposite orders, each by more than any stated margin, and it's otherwise too close to tell if one is within that margin. Signs are counted likewise. A percentage is null where the mean size is within the margin. Agreement between methods doesn't show that they're right.", "quantities": [{"quantity": "the barrier to the ligand's uptake, from the lowest earlier minimum, in eV"}, {"quantity": "the reaction energy of the ligand's uptake, to the lowest adsorbed product found, in eV", "methods_and_checks": ["Plane-wave PAW DFT on slabs in the DFT code, with no zero-point terms. A learned potential proposed the structures, r²SCAN+rVV10 converged them, and any other method is a single point on those. This sort of step hasn't been checked against measurements. In a related check of 14 measured bonds of H, O, Cl and I atoms to metals, r²SCAN+rVV10 overbound by a mean 12% (28% in the four with a halogen), where RPBE erred by 5%. RPBE has no dispersion term, so can put a state that dispersion binds, as it does a large adsorbed molecule, far too high. The methods' agreement is therefore also counted without it."]}, {"quantity": "the desorption energy of the lowest adsorbed product found, in eV", "methods_and_checks": ["Plane-wave PAW DFT on slabs in the DFT code, with no zero-point terms. A learned potential proposed the structures, r²SCAN+rVV10 converged them, and any other method is a single point on those. This sort of step hasn't been checked against measurements. In a related check of 14 measured bonds of H, O, Cl and I atoms to metals, r²SCAN+rVV10 overbound by a mean 12% (28% in the four with a halogen), where RPBE erred by 5%. RPBE has no dispersion term, so can put a state that dispersion binds, as it does a large adsorbed molecule, far too high. The methods' agreement is therefore also counted without it."], "agreement": {"margin": 0.03, "all methods but RPBE": {"on_each_pair's_order": {"agree": 14, "disagree": 1}}, "all methods": {"on_each_pair's_order": {"agree": 14, "disagree": 1}}, "rev-vdW-DF2 against r²SCAN+rVV10": {"on_each_pair's_order": {"agree": 14, "disagree": 1}, "mean_difference": -0.562, "mean_absolute_difference_as_percent_of_the_mean_size": 10.0}, "RPBE against r²SCAN+rVV10": {"on_each_pair's_order": {"agree": 14, "disagree": 1}, "mean_difference": -2.07, "mean_absolute_difference_as_percent_of_the_mean_size": 37.0}}}, {"quantity": "the reaction energy, to the product in the gas, in eV", "methods_and_checks": ["Plane-wave PAW DFT on slabs in the DFT code, with no zero-point terms. A learned potential proposed the structures, r²SCAN+rVV10 converged them, and any other method is a single point on those. This sort of step hasn't been checked against measurements. In a related check of 14 measured bonds of H, O, Cl and I atoms to metals, r²SCAN+rVV10 overbound by a mean 12% (28% in the four with a halogen), where RPBE erred by 5%. RPBE has no dispersion term, so can put a state that dispersion binds, as it does a large adsorbed molecule, far too high. The methods' agreement is therefore also counted without it."], "agreement": {"margin": 0.03, "all methods but RPBE": {"on_each_pair's_order": {"agree": 15, "disagree": 0}}, "all methods": {"on_each_pair's_order": {"agree": 15, "disagree": 0}}, "rev-vdW-DF2 against r²SCAN+rVV10": {"on_each_pair's_order": {"agree": 15, "disagree": 0}, "mean_difference": -0.615, "mean_absolute_difference_as_percent_of_the_mean_size": 9.8}, "RPBE against r²SCAN+rVV10": {"on_each_pair's_order": {"agree": 15, "disagree": 0}, "mean_difference": -2.26, "mean_absolute_difference_as_percent_of_the_mean_size": 36.0}}}]}